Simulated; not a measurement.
{"series": "recombinative desorption, as the site changes (reaction: CH₃* + H* → CH₄(g); crystal: GaSb; face: (110); cover of the other sites: none)", "what_changes": "the site", "about": "These values are gathered from the members' own records, and the series may have further members that aren't given here. A pair of members is compared in the methods that have both. The methods disagree on it if two put it in opposite orders, each by more than any stated margin, and it's otherwise too close to tell if one is within that margin. Signs are counted likewise. A percentage is null where the mean size is within the margin. Agreement between methods doesn't show that they're right.", "quantities": [{"quantity": "the barrier from the lowest earlier minimum on the surface to the saddle, in eV", "methods_and_checks": ["Plane-wave PAW DFT on slabs in the DFT code, with no zero-point terms. A learned potential proposed the structures, r²SCAN+rVV10 converged them, and any other method is a single point on those. This sort of step missed our check against measurements. Against 6 measured barriers to the desorption of H₂ from Si, Ge and diamond, and of HCl and HBr from Ge, with zero-point terms added and the lowest of our mechanisms for each, r²SCAN+rVV10 was off by 0.33 eV on average (15% of their mean size), and too high in 4. On the same structures the error was 0.34 eV (15%) in HSE06-D3(BJ), 0.43 eV (19%) in rev-vdW-DF2, 0.49 eV (21%) in RPBE. Of 8 differences over 0.3 eV between those cases, r²SCAN+rVV10 had the right sign in 8, and was off by 0.63 eV (39%) on average. Most of the references rest on desorption peaks with an assumed prefactor, and are uncertain by about 15%. The largest misses, on diamond, are each for one mechanism. RPBE has no dispersion term, so can put a state that dispersion binds, as it does a large adsorbed molecule, far too high. The methods' agreement is therefore also counted without it."], "members": [{"member": "at two bonded surface atoms (Ga–CH₃ and Sb–H)", "r²SCAN+rVV10": 1.34, "HSE06-D3(BJ)": 1.43, "rev-vdW-DF2": 1.25, "RPBE": 1.29, "ωB97M-V": 1.63}, {"member": "at two top atoms that face each other across a trough (Ga–CH₃ and Sb–H)", "r²SCAN+rVV10": 1.05, "HSE06-D3(BJ)": 1.13, "rev-vdW-DF2": 1.0, "RPBE": 1.11, "ωB97M-V": 1.42}], "agreement": {"margin": 0.03, "all methods but RPBE": {"on_each_member's_sign": {"agree": 2, "disagree": 0}, "on_each_pair's_order": {"agree": 1, "disagree": 0}}, "all methods": {"on_each_member's_sign": {"agree": 2, "disagree": 0}, "on_each_pair's_order": {"agree": 1, "disagree": 0}}, "HSE06-D3(BJ) against r²SCAN+rVV10": {"on_each_member's_sign": {"agree": 2, "disagree": 0}, "on_each_pair's_order": {"agree": 1, "disagree": 0}, "mean_difference": 0.085, "mean_absolute_difference_as_percent_of_the_mean_size": 7.1, "mean_absolute_difference_in_changes_between_members_as_percent_of_their_mean_size": 3.4}, "rev-vdW-DF2 against r²SCAN+rVV10": {"on_each_member's_sign": {"agree": 2, "disagree": 0}, "on_each_pair's_order": {"agree": 1, "disagree": 0}, "mean_difference": -0.07, "mean_absolute_difference_as_percent_of_the_mean_size": 5.9, "mean_absolute_difference_in_changes_between_members_as_percent_of_their_mean_size": 13.8}, "ωB97M-V against r²SCAN+rVV10": {"on_each_member's_sign": {"agree": 2, "disagree": 0}, "on_each_pair's_order": {"agree": 1, "disagree": 0}, "mean_difference": 0.33, "mean_absolute_difference_as_percent_of_the_mean_size": 27.6, "mean_absolute_difference_in_changes_between_members_as_percent_of_their_mean_size": 27.6}, "RPBE against r²SCAN+rVV10": {"on_each_member's_sign": {"agree": 2, "disagree": 0}, "on_each_pair's_order": {"agree": 1, "disagree": 0}, "mean_difference": 0.005, "mean_absolute_difference_as_percent_of_the_mean_size": 4.6, "mean_absolute_difference_in_changes_between_members_as_percent_of_their_mean_size": 37.9}}}, {"quantity": "the largest rise on the whole way from the reactants to the products, any desorption included, in eV", "methods_and_checks": ["Plane-wave PAW DFT on slabs in the DFT code, with no zero-point terms. A learned potential proposed the structures, r²SCAN+rVV10 converged them, and any other method is a single point on those. This sort of step missed our check against measurements. Against 6 measured barriers to the desorption of H₂ from Si, Ge and diamond, and of HCl and HBr from Ge, with zero-point terms added and the lowest of our mechanisms for each, r²SCAN+rVV10 was off by 0.33 eV on average (15% of their mean size), and too high in 4. On the same structures the error was 0.34 eV (15%) in HSE06-D3(BJ), 0.43 eV (19%) in rev-vdW-DF2, 0.49 eV (21%) in RPBE. Of 8 differences over 0.3 eV between those cases, r²SCAN+rVV10 had the right sign in 8, and was off by 0.63 eV (39%) on average. Most of the references rest on desorption peaks with an assumed prefactor, and are uncertain by about 15%. The largest misses, on diamond, are each for one mechanism. RPBE has no dispersion term, so can put a state that dispersion binds, as it does a large adsorbed molecule, far too high. The methods' agreement is therefore also counted without it."], "members": [{"member": "at two bonded surface atoms (Ga–CH₃ and Sb–H)", "r²SCAN+rVV10": 1.34, "HSE06-D3(BJ)": 1.43, "rev-vdW-DF2": 1.25, "RPBE": 1.29, "ωB97M-V": 1.63}, {"member": "at two top atoms that face each other across a trough (Ga–CH₃ and Sb–H)", "r²SCAN+rVV10": 1.05, "HSE06-D3(BJ)": 1.13, "rev-vdW-DF2": 1.0, "RPBE": 1.11, "ωB97M-V": 1.42}], "agreement": {"margin": 0.03, "all methods but RPBE": {"on_each_member's_sign": {"agree": 2, "disagree": 0}, "on_each_pair's_order": {"agree": 1, "disagree": 0}}, "all methods": {"on_each_member's_sign": {"agree": 2, "disagree": 0}, "on_each_pair's_order": {"agree": 1, "disagree": 0}}, "HSE06-D3(BJ) against r²SCAN+rVV10": {"on_each_member's_sign": {"agree": 2, "disagree": 0}, "on_each_pair's_order": {"agree": 1, "disagree": 0}, "mean_difference": 0.085, "mean_absolute_difference_as_percent_of_the_mean_size": 7.1, "mean_absolute_difference_in_changes_between_members_as_percent_of_their_mean_size": 3.4}, "rev-vdW-DF2 against r²SCAN+rVV10": {"on_each_member's_sign": {"agree": 2, "disagree": 0}, "on_each_pair's_order": {"agree": 1, "disagree": 0}, "mean_difference": -0.07, "mean_absolute_difference_as_percent_of_the_mean_size": 5.9, "mean_absolute_difference_in_changes_between_members_as_percent_of_their_mean_size": 13.8}, "ωB97M-V against r²SCAN+rVV10": {"on_each_member's_sign": {"agree": 2, "disagree": 0}, "on_each_pair's_order": {"agree": 1, "disagree": 0}, "mean_difference": 0.33, "mean_absolute_difference_as_percent_of_the_mean_size": 27.6, "mean_absolute_difference_in_changes_between_members_as_percent_of_their_mean_size": 27.6}, "RPBE against r²SCAN+rVV10": {"on_each_member's_sign": {"agree": 2, "disagree": 0}, "on_each_pair's_order": {"agree": 1, "disagree": 0}, "mean_difference": 0.005, "mean_absolute_difference_as_percent_of_the_mean_size": 4.6, "mean_absolute_difference_in_changes_between_members_as_percent_of_their_mean_size": 37.9}}}, {"quantity": "the reaction energy, in eV", "methods_and_checks": ["Plane-wave PAW DFT on slabs in the DFT code, with no zero-point terms. A learned potential proposed the structures, r²SCAN+rVV10 converged them, and any other method is a single point on those. This sort of step missed our check against measurements. Against 6 measured barriers to the desorption of H₂ from Si, Ge and diamond, and of HCl and HBr from Ge, with zero-point terms added and the lowest of our mechanisms for each, r²SCAN+rVV10 was off by 0.33 eV on average (15% of their mean size), and too high in 4. On the same structures the error was 0.34 eV (15%) in HSE06-D3(BJ), 0.43 eV (19%) in rev-vdW-DF2, 0.49 eV (21%) in RPBE. Of 8 differences over 0.3 eV between those cases, r²SCAN+rVV10 had the right sign in 8, and was off by 0.63 eV (39%) on average. Most of the references rest on desorption peaks with an assumed prefactor, and are uncertain by about 15%. The largest misses, on diamond, are each for one mechanism. RPBE has no dispersion term, so can put a state that dispersion binds, as it does a large adsorbed molecule, far too high. The methods' agreement is therefore also counted without it."], "members": [{"member": "at two bonded surface atoms (Ga–CH₃ and Sb–H)", "r²SCAN+rVV10": -0.36, "HSE06-D3(BJ)": -0.28, "rev-vdW-DF2": -0.48, "RPBE": -0.85, "ωB97M-V": -0.26}, {"member": "at two top atoms that face each other across a trough (Ga–CH₃ and Sb–H)", "r²SCAN+rVV10": -0.74, "HSE06-D3(BJ)": -0.68, "rev-vdW-DF2": -0.81, "RPBE": -1.19, "ωB97M-V": -0.7}], "agreement": {"margin": 0.03, "all methods but RPBE": {"on_each_member's_sign": {"agree": 2, "disagree": 0}, "on_each_pair's_order": {"agree": 1, "disagree": 0}}, "all methods": {"on_each_member's_sign": {"agree": 2, "disagree": 0}, "on_each_pair's_order": {"agree": 1, "disagree": 0}}, "HSE06-D3(BJ) against r²SCAN+rVV10": {"on_each_member's_sign": {"agree": 2, "disagree": 0}, "on_each_pair's_order": {"agree": 1, "disagree": 0}, "mean_difference": 0.07, "mean_absolute_difference_as_percent_of_the_mean_size": 12.7, "mean_absolute_difference_in_changes_between_members_as_percent_of_their_mean_size": 5.3}, "rev-vdW-DF2 against r²SCAN+rVV10": {"on_each_member's_sign": {"agree": 2, "disagree": 0}, "on_each_pair's_order": {"agree": 1, "disagree": 0}, "mean_difference": -0.095, "mean_absolute_difference_as_percent_of_the_mean_size": 17.3, "mean_absolute_difference_in_changes_between_members_as_percent_of_their_mean_size": 13.2}, "ωB97M-V against r²SCAN+rVV10": {"on_each_member's_sign": {"agree": 2, "disagree": 0}, "on_each_pair's_order": {"agree": 1, "disagree": 0}, "mean_difference": 0.07, "mean_absolute_difference_as_percent_of_the_mean_size": 12.7, "mean_absolute_difference_in_changes_between_members_as_percent_of_their_mean_size": 15.8}, "RPBE against r²SCAN+rVV10": {"on_each_member's_sign": {"agree": 2, "disagree": 0}, "on_each_pair's_order": {"agree": 1, "disagree": 0}, "mean_difference": -0.47, "mean_absolute_difference_as_percent_of_the_mean_size": 85.5, "mean_absolute_difference_in_changes_between_members_as_percent_of_their_mean_size": 10.5}}}]}